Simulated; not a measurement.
{"formula": "Bi2Mo3O12", "space_group": "P2_1/c", "property": "Bader charges", "method": {"name": "r²SCAN, with Bader's analysis of the density", "program": "our DFT code", "known_error": "In our tests on over 100 crystals, our DFT code's and VASP's mean charges of an element differed by 0.01 e in the median, and by about 0.3 e at most, in perchlorates, where our DFT code's match a calculation with all the electrons."}, "notes": ["Sites are numbered by element in the order of the structure's list, and are given only where an element's atoms differ by 0.05 e or more.", "A Bader charge is not an oxidation state: in a salt it's usually smaller, and in an alloy it also counts how the atoms share the space.", "Our own script averages the atoms' charges, and gives any maximum of the density on a bond between two like atoms of a non-metal or metalloid to those atoms.", "The values leave out spin–orbit coupling.", "The remaining notes are on the crystal's structure and ground state.", "With spin–orbit coupling a gap in r²SCAN is usually too narrow, so it needn't be nearer the real one than the gap without."], "caution": "The crystal's structure or ground state is in some doubt; see the notes after the results.", "values": {"mean_charges_e": {"Bi": 2.12, "Mo": 2.77, "O": -1.05}, "charges_of_unlike_sites_e": {"O1": -1.16, "O2": -1.13, "O3": -0.96, "O4": -1.13, "O5": -0.98, "O6": -1.15, "O7": -0.96, "O8": -1.03, "O9": -0.86, "O10": -1.14, "O11": -0.91, "O12": -1.15}, "mean_basin_volumes_Å3": {"Bi": 17.8, "Mo": 9.6, "O": 14.4}}, "structure": {"cell": {"a": 7.709, "b": 11.463, "c": 11.951, "beta": 114.61}, "sites": [["Bi", "4e", 0.09, 0.1294, 0.4181], ["Bi", "4e", 0.2634, 0.6329, 0.7562], ["Mo", "4e", 0.0435, 0.6139, 0.4191], ["Mo", "4e", 0.2601, 0.1321, 0.8006], ["Mo", "4e", 0.4241, 0.6501, 0.1073], ["O", "4e", 0.0444, 0.2087, 0.8007], ["O", "4e", 0.0606, 0.0542, 0.2394], ["O", "4e", 0.1276, 0.2108, 0.0783], ["O", "4e", 0.1345, 0.5493, 0.5777], ["O", "4e", 0.1564, 0.0584, 0.6603], ["O", "4e", 0.2219, 0.6962, 0.1489], ["O", "4e", 0.2319, 0.7043, 0.4328], ["O", "4e", 0.2962, 0.5606, 0.9791], ["O", "4e", 0.3035, 0.0289, 0.9111], ["O", "4e", 0.3754, 0.2069, 0.4284], ["O", "4e", 0.4568, 0.0503, 0.2799], ["O", "4e", 0.4881, 0.185, 0.7973]], "relaxed_in": "r²SCAN", "starting_structure": "a calculated one from the Materials Project"}, "ground_state": {"method": "r²SCAN", "program": "our DFT code", "energy_above_hull_meV_per_atom": 0, "magnetic_order": "none"}, "notes_on_the_results": {"notes": ["The remaining notes are on the crystal's structure and ground state.", "The ground state's band edges weren't searched for again with spin–orbit coupling, so its gap with that may be too wide.", "Without spin–orbit coupling, a wide gap in r²SCAN of an oxide of Bi is typically within about 10% of the measured edge of absorption."]}, "run_times": {"this_property": ["Our DFT code, r²SCAN single point with Bader charges (68 atoms, 40 k-points): 60 s on 16 vCPUs (AMD EPYC)."]}}